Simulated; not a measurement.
{"formula": "Ac3MoN5", "space_group": "I4/mcm", "property": "band gap", "method": {"name": "HSE06, without phonons or spin–orbit coupling, but for the values that name the coupling", "program": "dft", "known_error": "In our tests on 150 semiconductors to which it gave 1 to 4 eV, HSE06 missed the measured gap by 0.3 eV on average, and was up to about 1 eV too narrow in ionic ones."}, "notes": ["HSE06's band edges were sought on its k-mesh, at points where the ground state's bands lie at or near their edges, and where its own levels pointed to a narrower gap. So a place that symmetry doesn't fix is usually taken from those bands, and is only rough.", "The change that spin–orbit coupling makes to the gap is from HSE06 made self-consistent with it.", "In our tests on 16 gaps under 4 eV, HSE06 with the coupling was 0.2 eV narrower than measured on average, and it can be 1 eV narrower in an ionic crystal.", "Coordinates of k are in the reciprocal axes of the conventional cell."], "values": {"band_gap_eV": 1.51, "gap_type": "indirect, but nearly direct", "valence_top_at": "zone-boundary point k = (0, 0, 1)", "conduction_bottom_at": "near k = (0, 0, 0.64)", "least_direct_gap_eV": 1.53, "least_direct_gap_at": "near k = (0, 0, 0.64)", "band_gap_with_spin_orbit_eV": 1.34, "gap_type_with_spin_orbit": "indirect", "least_direct_gap_with_spin_orbit_eV": 1.41}, "structure": {"cell": {"a": 7.204, "c": 11.937}, "sites": [["Ac", "4a", 0, 0, 0.25], ["Ac", "8h", 0.1789, 0.6789, 0], ["Mo", "4b", 0, 0.5, 0.25], ["N", "4c", 0, 0, 0], ["N", "16l", 0.1444, 0.6444, 0.3446]], "relaxed_in": "r²SCAN", "starting_structure": "a calculated one from the Alexandria database"}, "ground_state": {"method": "r²SCAN", "program": "dft", "energy_above_hull_meV_per_atom": 0, "band_gap_eV": 0.96, "band_gap_with_spin_orbit_eV": 0.8, "magnetic_order": "none"}, "notes_on_the_results": {"notes": ["At their nearest, the two edges' k-points lie 0.19 Å⁻¹ apart."]}, "run_times": {"this_property": ["HSE06 single point with band energies, 2 runs (18 atoms, bands at 2 k-points): 21 s (32 k-points) and 23 s (16 k-points) on 32 vCPUs (Intel Xeon).", "HSE06+SOC single point with band energies (18 atoms, 16 k-points, bands at 2 k-points): 22 min on 32 vCPUs (Intel Xeon).", "Together these used 12 vCPU-hours."]}}